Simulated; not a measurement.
{"formula": "Rb3NaW2O8", "space_group": "P-3m1", "property": "spin–orbit splittings at the band edges", "method": {"name": "r²SCAN with spin–orbit coupling", "program": "dft", "known_error": "In our tests on 11 semiconductors with no atom heavier than tellurium, r²SCAN's split-off energies were typically 5% under the measured ones (in Carrier and Wei, arXiv:cond-mat/0403409), while its gaps are usually too narrow, and its spin splittings have had only one test against measurement (Sakano et al., arXiv:1205.3005)."}, "notes": ["The bands, and so the gap, were made self-consistent with spin–orbit coupling, with no atom moved.", "The crystal has an inversion, which with time reversal keeps every level twofold, so no band's spins are split.", "The remaining notes are on the crystal's structure and ground state.", "In a wide-gap oxide of Ti, V, Nb, Ta, Mo or W, the gap in r²SCAN is typically 0 to 15% below the measured edge of absorption, by our tests."], "structure": {"cell": {"a": 6.148, "c": 7.902}, "sites": [["Rb", "1a", 0, 0, 0], ["Rb", "2d", "1/3", "2/3", 0.3422], ["Na", "1b", 0, 0, 0.5], ["W", "2d", "1/3", "2/3", 0.7778], ["O", "2d", "1/3", "2/3", 0.0018], ["O", "6i", 0.1771, 0.8229, 0.6958]], "relaxed_in": "r²SCAN", "starting_structure": "a calculated one from the Materials Project"}, "values": {"r²SCAN_gap_without_the_coupling_eV": 5.58, "r²SCAN_gap_with_the_coupling_eV": 5.58, "valence_top_at": "M", "conduction_bottom_at": "Γ", "valence_spin_splitting_meV": 0, "valence_spin_splitting_coefficient_α_eV_Å": 0, "conduction_spin_splitting_meV": 0, "conduction_spin_splitting_coefficient_α_eV_Å": 0}, "ground_state": {"method": "r²SCAN", "program": "dft", "energy_above_hull_meV_per_atom": 1, "magnetic_order": "none"}, "notes_on_the_results": {"notes": ["Without the coupling, neither edge is a threefold level that lies clear of the other bands, so no split-off energy is given."]}, "run_times": {"this_property": ["r²SCAN+SOC single point with band energies (14 atoms, 36 k-points, with a search for the band edges over many further k-points): 9 s on 16 vCPUs (AMD EPYC)."]}}